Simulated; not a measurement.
{"formula": "RhGe", "space_group": "Pnma", "property": "relaxed structure and ground state", "method": {"name": "OFR2", "program": "VASP 6.6.1", "in_general": "The crystal is relaxed with density functional theory in VASP, a plane-wave PAW code, using OFR2, a meta-GGA functional that takes the density's Laplacian in place of the orbitals' kinetic energy, with spin. DFT starts from a learned potential's guess (PET-MAD or PET-OMat) where that lies near the starting structure, and from the starting structure too where the guess goes far. A few collinear magnetic orders are tried wherever a moment survives, and the relaxation keeps the starting symmetry unless such an order lowers it. All this is at 0 K, for perfectly ordered crystals, without zero-point energy, spin–orbit coupling, a Hubbard U or long-range dispersion forces. VASP gives the energies, forces and stresses, and our own optimiser moves the atoms and the cell, with the stress corrected for the finite cutoff. In our tests 14 of 17 magnets with up to four atoms gave a result, for 4 to 38 core-hours each, and most larger ones hadn't after three hours on 16 CPUs. Its stress missed its energy's slope by enough to move the volumes of elemental H, Mn and Fe by 4 to 5%, and its forces on Zr were noisy by up to 0.08 eV/Å. Two elements that it doesn't take here converged in it to energies that seem too low by over 0.1 eV per atom, and a compound could do the same.", "caveats": ["In our tests this functional took one or more elements, which it isn't run on, to energies that seem too low by over 0.1 eV per atom. A compound could do the same."]}, "structure": {"cell": {"a": 5.634, "b": 3.318, "c": 6.389}, "sites": [["Rh", "4c", 0.0053, 0.25, 0.2029], ["Ge", "4c", 0.192, 0.25, 0.5663]], "relaxed_in": "OFR2", "starting_structure": "a measured one from the Crystallography Open Database", "before_relaxation": {"space_group": "Pnma", "cell": {"a": 5.7, "b": 3.25, "c": 6.48}, "sites": [["Rh", "4c", 0.007, 0.25, 0.202], ["Ge", "4c", 0.191, 0.25, 0.564]]}}, "values": {"volume_Å3_per_atom": 14.93, "density_g_per_cm3": 9.76, "formation_energy_eV_per_atom": -0.539, "band_gap_eV": 0.0, "magnetic_order": "none"}, "measured": ["Measured at an unlisted temperature: a = 5.700 Å, b = 3.250 Å and c = 6.480 Å (Wyckoff, Crystal Structures, volume 1, 1963; COD 9008941). The relaxed volume is 0.5% smaller. In the measured cell, the relaxed fractional coordinates put every atom within 0.02 Å of its measured place."], "notes_on_the_results": {"notes": ["Relaxed RhGe: space group Pnma, 8 atoms in the primitive cell, 14.93 Å³ per atom, 9.76 g/cm³", "Neighbours: Rh has 6 Ge at 2.46 to 2.55 Å and 4 Rh (2 at 2.88 and 2 at 3.08 Å). Ge has 6 Rh at 2.46 to 2.55 Å and 2 Ge at 2.86 Å.", "Formation energy: −0.539 eV per atom, from fcc Rh (space group Fm-3m) and Ge (space group Fd-3m).", "Magnetism: no moments. No lower state came from starting with parallel spins.", "Band gap (OFR2): none, so it is a metal. The density of states at the Fermi level, averaged over about 0.1 eV, is 0.50 per eV per atom."]}, "run_times": {"this_calculation": ["VASP, OFR2 single point, 3 runs (8 atoms, light settings): from 2.1 min (192 k-points) to 3.1 min (192 k-points, spin-polarised) on 4 vCPUs (AMD EPYC), summing to 7.8 min.", "VASP, OFR2 single point (8 atoms, 400 k-points): 2.7 min on 16 vCPUs (AMD EPYC).", "The learned potential PET-OMat, finite-difference Hessian to precondition DFT's relaxation (8 atoms): 10 s on 4 vCPUs (Intel Xeon).", "VASP, OFR2 relaxation (8 atoms, 168 k-points, 6 steps): 5.5 min on 16 vCPUs (AMD EPYC).", "VASP, OFR2 single point with band energies (8 atoms, 360 k-points, bands at 184 k-points): 5.0 min on 16 vCPUs (AMD EPYC).", "Together these used 4.1 vCPU-hours."]}}